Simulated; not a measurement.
{"series": "W on Al's site in AlN, at each charge, as a scatterer of heat", "what_changes": "the charge", "about": "These values are gathered from the members' own records, and the series may have further members that aren't given here. A pair of members is compared in the methods that have both. The methods disagree on it if two put it in opposite orders, each by more than any stated margin, and it's otherwise too close to tell if one is within that margin. Signs are counted likewise. A percentage is null where the mean size is within the margin. Agreement between methods doesn't show that they're right.", "quantities": [{"quantity": "the thermal resistivity that 1e20 defects per cm³ add at 300 K, in m K/kW", "methods_and_checks": ["Each value is from VASP's force constants in that method, our T-matrix for one defect, and phono3py's Boltzmann equation, with our own sum over the three lowest branches. HSE06 and PBEsol take part of their force constants from r²SCAN, so the three aren't independent. Scattering by free carriers is left out, and for dopants that give them the measured added resistivity is typically four times r²SCAN's. For other impurities r²SCAN's is typically off by a factor of 1.6, either way. Both missed our pass mark of 1.5. Defects nearly always lower the conductivity, so the tally of signs says little here."], "members": [{"member": "a charge of +3", "r²SCAN": 8.9, "HSE06": 9.04, "PBEsol": 9.69}, {"member": "a charge of +2", "note": "It's rough in every method, for a reason that its own record gives.", "r²SCAN": 8.31, "HSE06": 8.34, "PBEsol": 8.66}, {"member": "a charge of +1", "r²SCAN": 6.54, "HSE06": 6.64, "PBEsol": 7.31}], "agreement": {"all methods": {"on_each_member's_sign": {"agree": 3, "disagree": 0}, "on_each_pair's_order": {"agree": 3, "disagree": 0}}, "HSE06 against r²SCAN": {"on_each_member's_sign": {"agree": 3, "disagree": 0}, "on_each_pair's_order": {"agree": 3, "disagree": 0}, "mean_difference": 0.09, "mean_absolute_difference_as_percent_of_the_mean_size": 1.1, "mean_absolute_difference_in_changes_between_members_as_percent_of_their_mean_size": 4.7}, "PBEsol against r²SCAN": {"on_each_member's_sign": {"agree": 3, "disagree": 0}, "on_each_pair's_order": {"agree": 3, "disagree": 0}, "mean_difference": 0.637, "mean_absolute_difference_as_percent_of_the_mean_size": 8.0, "mean_absolute_difference_in_changes_between_members_as_percent_of_their_mean_size": 18.6}}}, {"quantity": "the fall in the conductivity, as a mean over directions, at 300 K with 1e20 defects per cm³, in per cent", "methods_and_checks": ["Each value is from VASP's force constants in that method, our T-matrix for one defect, and phono3py's Boltzmann equation, with our own sum over the three lowest branches. HSE06 and PBEsol take part of their force constants from r²SCAN, so the three aren't independent. Scattering by free carriers is left out, and for dopants that give them the measured added resistivity is typically four times r²SCAN's. For other impurities r²SCAN's is typically off by a factor of 1.6, either way. Both missed our pass mark of 1.5. Defects nearly always lower the conductivity, so the tally of signs says little here."], "members": [{"member": "a charge of +3", "r²SCAN": 75.1, "HSE06": 75.1, "PBEsol": 74.9}, {"member": "a charge of +2", "note": "It's rough in every method, for a reason that its own record gives.", "r²SCAN": 73.8, "HSE06": 73.6, "PBEsol": 72.7}, {"member": "a charge of +1", "r²SCAN": 68.9, "HSE06": 68.9, "PBEsol": 69.2}], "agreement": {"margin": 1.0, "all methods": {"on_each_member's_sign": {"agree": 3, "disagree": 0}, "on_each_pair's_order": {"agree": 3, "disagree": 0}}, "HSE06 against r²SCAN": {"on_each_member's_sign": {"agree": 3, "disagree": 0}, "on_each_pair's_order": {"agree": 3, "disagree": 0}, "mean_difference": -0.0667, "mean_absolute_difference_as_percent_of_the_mean_size": 0.1, "mean_absolute_difference_in_changes_between_members_as_percent_of_their_mean_size": 3.2}, "PBEsol against r²SCAN": {"on_each_member's_sign": {"agree": 3, "disagree": 0}, "on_each_pair's_order": {"agree": 3, "disagree": 0}, "mean_difference": -0.333, "mean_absolute_difference_as_percent_of_the_mean_size": 0.7, "mean_absolute_difference_in_changes_between_members_as_percent_of_their_mean_size": 22.6}}}, {"quantity": "the guest's mean stiffness against being moved alone, as a change in per cent from that of the atom that it replaces", "methods_and_checks": ["Each value is from VASP's force constants in that method, our T-matrix for one defect, and phono3py's Boltzmann equation, with our own sum over the three lowest branches. HSE06 and PBEsol take part of their force constants from r²SCAN, so the three aren't independent. Scattering by free carriers is left out, and for dopants that give them the measured added resistivity is typically four times r²SCAN's. For other impurities r²SCAN's is typically off by a factor of 1.6, either way. Both missed our pass mark of 1.5."], "members": [{"member": "a charge of +3", "r²SCAN": 126.0, "HSE06": 136.0, "PBEsol": 128.0}, {"member": "a charge of +2", "note": "It's rough in every method, for a reason that its own record gives.", "r²SCAN": 45.0, "HSE06": 54.0, "PBEsol": 50.0}, {"member": "a charge of +1", "r²SCAN": 25.0, "HSE06": 34.0, "PBEsol": 40.0}], "agreement": {"margin": 2.0, "all methods": {"on_each_member's_sign": {"agree": 3, "disagree": 0}, "on_each_pair's_order": {"agree": 3, "disagree": 0}}, "HSE06 against r²SCAN": {"on_each_member's_sign": {"agree": 3, "disagree": 0}, "on_each_pair's_order": {"agree": 3, "disagree": 0}, "mean_difference": 9.33, "mean_absolute_difference_as_percent_of_the_mean_size": 14.3, "mean_absolute_difference_in_changes_between_members_as_percent_of_their_mean_size": 1.0}, "PBEsol against r²SCAN": {"on_each_member's_sign": {"agree": 3, "disagree": 0}, "on_each_pair's_order": {"agree": 3, "disagree": 0}, "mean_difference": 7.33, "mean_absolute_difference_as_percent_of_the_mean_size": 11.2, "mean_absolute_difference_in_changes_between_members_as_percent_of_their_mean_size": 12.9}}}]}